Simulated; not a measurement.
{"formula": "CsNaZrSe3", "space_group": "Cmcm", "property": "band gap", "method": {"name": "HSE06, without phonons or spin–orbit coupling, but for the values that name the coupling", "program": "dft", "known_error": "In our tests on 150 semiconductors to which it gave 1 to 4 eV, HSE06 missed the measured gap by 0.3 eV on average, and was up to about 1 eV too narrow in ionic ones."}, "notes": ["HSE06's band edges were sought on its k-mesh, at points where the ground state's bands lie at or near their edges, and where its own levels pointed to a narrower gap. So a place that symmetry doesn't fix is usually taken from those bands, and is only rough.", "Coordinates of k are in the reciprocal axes of the conventional cell."], "values": {"band_gap_eV": 2.24, "gap_type": "indirect", "valence_top_at": "near k = (0.25, 1, 0)", "conduction_bottom_at": "Γ", "least_direct_gap_eV": 2.3, "least_direct_gap_at": "zone-boundary point k = (0, 1, 0)", "band_gap_with_spin_orbit_eV": 2.22}, "structure": {"cell": {"a": 7.604, "b": 13.84, "c": 7.332}, "sites": [["Cs", "4c", 0, 0.2409, 0.25], ["Na", "4c", 0, 0.9319, 0.25], ["Zr", "4c", 0, 0.5533, 0.25], ["Se", "4c", 0, 0.7306, 0.25], ["Se", "8e", 0.2653, 0, 0]], "relaxed_in": "r²SCAN+rVV10", "starting_structure": "a calculated one from the Alexandria database"}, "ground_state": {"method": "r²SCAN+rVV10", "program": "dft", "energy_above_hull_meV_per_atom": 40, "band_gap_eV": 1.75, "magnetic_order": "none"}, "notes_on_the_results": {"notes": ["The gap with spin–orbit coupling is HSE06's, less the 0.02 eV that the coupling takes from the gap in r²SCAN on this structure."]}, "run_times": {"this_property": ["HSE06 single point with band energies (12 atoms, 36 k-points, bands at 4 k-points): 24 s on 16 vCPUs (Intel Xeon).", "r²SCAN single point, 2 runs (12 atoms): 11 s (36 k-points) and 23 s (5×5×5 k-mesh) on 4 vCPUs (Intel Xeon).", "r²SCAN single point with band energies, 2 runs (12 atoms, 36 k-points): 14 s (bands at 15 k-points) and 19 s (bands at 33 k-points) on 4 vCPUs (Intel Xeon).", "r²SCAN+SOC single point with band energies (12 atoms, 36 k-points, with a search for the band edges over many further k-points): 17 s on 16 vCPUs (Intel Xeon).", "Together these used 15 vCPU-minutes.", "Of these, the runs added for a study of the band edges with spin–orbit coupling (methods run: r²SCAN, r²SCAN+SOC) used 9.0 vCPU-minutes.", "A calculation may also rest on runs that weren't added for it."]}}